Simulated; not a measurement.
{"formula": "ZrTe", "space_group": "P-6m2", "property": "core-level binding energy in X-ray photoemission", "of": {"line": "Zr 3d5/2"}, "method": {"name": "HSE06 without the valence electrons' spin–orbit coupling, with a core electron lifted to the Fermi level on one atom in a supercell of 48 atoms, and the valence electrons relaxed (ΔSCF)", "program": "dft", "known_error": "In our tests without moments, this calculation in HSE06 put 15 measured lines of elements past Ti too low by 0.4 to 2.8 eV, so only differences between one element's crystals should be set against measurements."}, "notes": ["The energies are the calculation's own, with no measured line to set their scale. In the supercell, the DFT code's search for a lower state of the electrons was off. Satellites, vibrations and surfaces are left out."], "caution": "The crystal's structure or ground state is in some doubt; see the notes after the results.", "values": {"binding_energy_from_the_fermi_level_eV": 178.99, "counted_from": "the Fermi level"}, "structure": {"cell": {"a": 3.806, "c": 3.869}, "sites": [["Zr", "1a", 0, 0, 0], ["Te", "1d", "1/3", "2/3", 0.5]], "relaxed_in": "r²SCAN", "starting_structure": "a measured one from the Crystallography Open Database"}, "ground_state": {"method": "r²SCAN", "program": "dft", "energy_above_hull_meV_per_atom": 0, "magnetic_order": "none"}, "notes_on_the_results": {"notes": ["The same calculation in plain r²SCAN gives 180.23 eV. Part of that difference is the core's own, and alike in all of the element's crystals.", "The remaining notes are on the crystal's structure and ground state.", "The ground state's bands, in r²SCAN, touch or overlap only slightly, and that functional can close a real gap."]}, "run_times": {"this_property": ["HSE06 single point (2 atoms, 576 k-points): 63 s on 16 vCPUs (AMD EPYC).", "HSE06 ΔSCF core-level binding energy from a ground state and a spin-polarised core-hole run (48 atoms, 24 k-points): 95 min on 32 vCPUs (Intel Xeon).", "r²SCAN single point (2 atoms, 576 k-points): 5 s on 4 vCPUs (AMD EPYC).", "r²SCAN ΔSCF core-level binding energy from a ground state and a spin-polarised core-hole run (48 atoms, 24 k-points): 4.2 min on 16 vCPUs (AMD EPYC).", "Together these used 52 vCPU-hours."]}}